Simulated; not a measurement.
{"formula": "Pd2HfAl", "space_group": "Fm-3m", "property": "sound speeds, the Debye temperature, and rough estimates of the thermal conductivity", "method": {"name": "Christoffel's equation for sound, starting from the crystal as relaxed in SCAN", "program": "VASP 6.6.1", "in_general": "The elastic constants, from strained cells in the ground state's own method, give the speeds and the Debye temperature. Cahill's model gives the conductivity of a glass, and Slack's formula a rough one for the crystal, with no scattering calculated and the anharmonicity guessed from Poisson's ratio. In our test on 51 measured crystals, with r²SCAN's elastic constants, Slack's was typically off by a factor of 2.6, either way. The ground state's own program gives the stresses. Our own scripts fit the elastic constants to them, and apply the published formulas."}, "structure": {"cell": {"a": 6.341}, "sites": [["Pd", "8c", 0.25, 0.25, 0.25], ["Hf", "4a", 0, 0, 0], ["Al", "4b", 0.5, 0.5, 0.5]], "relaxed_in": "SCAN", "starting_structure": "a calculated one from the Materials Project"}, "values": {"longitudinal_sound_speed_of_a_polycrystal_in_km/s": null, "shear_sound_speed_of_a_polycrystal_in_km/s": null, "Debye_mean_of_the_sound_speeds_in_km/s": null, "highest_sound_speed_in_any_direction_in_km/s": null, "lowest_sound_speed_in_any_direction_in_km/s": null, "acoustic_impedance_of_a_polycrystal_in_MRayl": null, "Debye_temperature_from_the_elastic_constants_in_K": null, "least_lattice_thermal_conductivity_at_300_K_by_Cahill's_model_in_W/(m_K)": null, "lattice_thermal_conductivity_at_300_K_by_Slack's_formula_in_W/(m_K)": null}, "notes_on_the_results": {"notes": ["Sound, from the elastic constants by VASP's SCAN: not settled. Two cells with opposite strains lie on average 1.13 meV per atom lower than they would if their stress were linear in the strain, so the stresses give no reliable elastic constants. That happens where a strain of that size tips the atoms towards another arrangement."]}, "run_times": {"this_calculation": ["The learned potential PET-OMat, finite-difference Hessian to precondition DFT's relaxation, 3 runs (4 atoms): 1 to 11 s each on 4 vCPUs (Intel Xeon), summing to 22 s.", "VASP, SCAN relaxation in a fixed cell for the elastic constants, 3 runs (4 atoms, 17×17×17 k-mesh): from 1.9 min (1 step) to 51 min (4 steps) on 16 vCPUs (AMD EPYC), summing to 81 min.", "VASP, SCAN single point for the elastic constants (4 atoms, 17×17×17 k-mesh): 3.3 min on 4 vCPUs (Intel Xeon).", "Together these used 22 vCPU-hours."]}}